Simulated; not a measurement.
{"formula": "La3Sb2S", "space_group": "Fddd", "property": "Mössbauer parameters", "of": {"nucleus": "121Sb"}, "method": {"name": "r²SCAN+rVV10", "program": "dft", "known_error": "In our tests its isomer shifts missed 16 measured ones by 0.5 mm/s on average, and its quadrupole couplings missed 83 measured ones of various elements, three of them Sb's, by 10% in the median."}, "notes": ["The parameters are for atoms at rest. Velocities are for the γ ray of 37.13 keV. The coupling is eQVzz, for the ground level's tabulated quadrupole moment Q of −543 mb (Stone, IAEA, INDC(NDS)-0833, 2021). A site's number counts its element's sites in the structure's order.", "The isomer shift is against InSb, from the density at the nucleus by a straight line that is fitted to the measured shifts of 16 sites. In our tests that line put InSb itself at +0.47 mm/s, and not at zero. How well it ranks similar crystals hasn't been tested.", "Spin–orbit coupling is left out, which can move the gradients at and beside Sb. In our tests it moved some heavy elements' by next to nothing, and Bi's in Bi₂Se₃ by over half."], "caution": "Some of these results are doubtful; see the notes after them.", "structure": {"origin_choice": 2, "cell": {"a": 8.934, "b": 12.644, "c": 26.789}, "sites": [["La", "16e", 0.3607, 0.125, 0.125], ["La", "32h", 0.1188, 0.3696, 0.2109], ["Sb", "16g", 0.125, 0.125, 0.3765], ["Sb", "16g", 0.125, 0.125, 0.5434], ["S", "16g", 0.125, 0.125, 0.0415]], "relaxed_in": "r²SCAN+rVV10", "starting_structure": "a calculated one from the Alexandria database"}, "values": {"sites": {"Sb1": {"isomer_shift_mm_per_s": 1.08, "quadrupole_coupling_mm_per_s": 0.7, "Vzz_1e21_V_per_m2": -1.61, "asymmetry": 0.19, "Vzz_axis": "at 42° to its shortest bond (to La)"}, "Sb2": {"isomer_shift_mm_per_s": 1.11, "quadrupole_coupling_mm_per_s": -0.52, "Vzz_1e21_V_per_m2": 1.2, "asymmetry": 0.24, "Vzz_axis": "at 60° to its shortest bond (to La)"}}, "mean_isomer_shift_mm_per_s": 1.09}, "ground_state": {"method": "r²SCAN+rVV10", "program": "dft", "energy_above_hull_meV_per_atom": 32, "magnetic_order": "none"}, "notes_on_the_results": {"notes": ["At Sb1, a coarser mesh of k-points changes the quadrupole coupling by 0.08 mm/s.", "At Sb2, a coarser mesh of k-points changes the quadrupole coupling by 0.08 mm/s.", "By Löwdin's projections, Sb1's valence shell holds 1.52 s and 3.87 p electrons, of which the p orbital along the axis of Vzz holds 1.29 electrons, and the two across it 1.29 each on average; Sb2's valence shell holds 1.52 s and 3.87 p electrons, of which the p orbital along the axis of Vzz holds 1.29 electrons, and the two across it 1.29 each on average. These counts move charge from anions to cations, so they compare only between sites with like neighbours, and to about 0.03 electron. In our tests an imbalance of under 0.2 electron followed the gradient poorly. In a few test crystals an s electron was worth about −19 mm/s of shift, and a p electron +1."]}, "run_times": {"this_property": ["r²SCAN+rVV10 single point with electric field gradients, 2 runs (24 atoms): 32 s (252 k-points) and 49 s (135 k-points) on 16 vCPUs.", "r²SCAN+rVV10 single point (24 atoms, 135 k-points): 62 s on 16 vCPUs (AMD EPYC).", "Together these used 38 vCPU-minutes."]}}